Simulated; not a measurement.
{"what": "One Ar atom of 50 eV hits Si₀.₅Ge₀.₅(100)-(2×1), with one Cl on each dimer atom, at 55° from the normal, as an ion from a plasma would", "aimed_at": "point 2 of an evenly scattered sequence, travelling at 36° from the x axis", "series": "Other records change one of the energy, the projectile, the angle, the aim and the surface.", "method": "Born–Oppenheimer dynamics on r²SCAN forces from plane-wave PAW DFT in VASP, at a cutoff of 400 eV, with the PAW files Si_GW, Ge_d, H_GW, Cl_h and Ar_GW, the Γ point, Gaussian smearing of 0.08 eV and no dipole correction. Our script moved the atoms by velocity Verlet, with a varying time step. The slab was relaxed in r²SCAN, to forces of 0.04 eV/Å, and starts at rest, with no thermal or zero-point motion. The Ar arrives as a neutral atom with 50 eV far from the surface, and stands for an ion that has been neutralised on its way in. The atoms at the slab's back are on weak springs, with friction and a mass of at least 16 daltons, so that they take up the shock as a deep solid would. Atoms over 6.3 Å to the side of the first contact have a weaker friction, which takes up what would have spread sideways, unless the projectile has touched them or they're off their sites. Spin-polarised states are tried as atoms come loose. They're also tried every 70 steps while a bond is broken. From 120 fs on, up to 32 more trials come every four steps while a recoil of B, C, N, O, S, Se, Mo or W that has been torn from its bonds has no moment, or has come back with a high spin (when a lower one is tried), and up to 20 of them every ten steps while a bond is broken and there's no spin. A torn recoil counts as loose. If a trial's state is lower, and the atom or group that gains the moment is loose, that gets the difference back as motion, having been pulled back by too high a state. Otherwise the difference is lost. Whatever comes clear of the slab is taken out of the cell, and its energy is corrected for the rest of its way by calculating it and the slab apart. The run ends 60 fs after the last atom had 1 eV or was on its way out, or at a limit of time or steps. It goes on for up to 510 fs after the hardest collision while a halogen, or a projectile heavier than He, is driven in and most of the energy is potential, since it may then rebound. If a bond has changed, an atom other than H is over 2 Å from its place, or the slab has gained or lost an atom, it's then relaxed with its back held, which is a sudden quench.", "surface": "The slab was cut from the bulk crystal, with 7 atomic layers and an H-capped back. The lowest 2 layers and their H are held. The alloy is one random arrangement, with each layer half Ge and every dimer Si–Ge, whereas Ge gathers at a real face. For this impact it was repeated sideways, to 2 times the area. The cell is Ge₅₆Si₅₆Cl₁₆H₃₂, over 245 Å², and 11.2 Å thick. Here only 64 atoms count as its back, and the rest are free.", "known_errors": "This is one trajectory, and no yield or mean. The first collision changes smoothly with the aim and the energy, but what leaves and what damage stays can change wholly with a shift of a few tenths of an Å, as a real surface's vibrations would bring. The surface is undamaged, where one under a plasma is soon disordered. The electrons stay in their ground state, so an ion's neutralisation energy and any heating of the electrons are left out. Along the part of its path that lies no more than 1 Å outside the slab, Lindhard and Scharff's formula puts the projectile's loss to them at 6.2 eV (12% of its energy), which is only a rough guide for so slow an atom. The usual cells' sizes and frictions were tested with the learned potential NEP89 and a ZBL repulsion, on 780 impacts of Ar at 25 to 75 eV on 13 surfaces, against cells of about 800 to 1,500 atoms, which for the amorphous ones were wider but no deeper. The projectile's fate was the same in 97%, and the energy that it kept differed by a mean 0.4% of the impact's. Where either cell lost an atom off its top, both lost as many in about 70%. The counts of broken bonds differed by 28% of their mean. This sort of impact hasn't been checked against measurements.", "depths": "Depths count down from the host's top, which is the highest atom of its own elements in the slab at rest, outside any loose molecule, and are negative above that. Bonds are judged by distance.", "first_atoms_near_the_line_of_flight_in_r²SCAN": [{"atom": "Cl", "depth_Å": -1.85, "off_the_line_by_Å": 1.75, "bonded_to": "1 Si", "its_shortest_bond_Å": 2.05, "Bader_charge_e": -0.73}, {"atom": "Si", "depth_Å": 1.32, "off_the_line_by_Å": 1.63, "bonded_to": "1 Ge and 3 Si", "its_shortest_bond_Å": 2.35, "Bader_charge_e": 0.09}, {"atom": "Ge", "depth_Å": 1.21, "off_the_line_by_Å": 1.76, "bonded_to": "3 Ge and 1 Si", "its_shortest_bond_Å": 2.39, "Bader_charge_e": -0.11}, {"atom": "Ge", "depth_Å": 2.55, "off_the_line_by_Å": 1.22, "bonded_to": "3 Ge and 1 Si", "its_shortest_bond_Å": 2.43, "Bader_charge_e": -0.06}], "outcome_in_r²SCAN": "The Ar is reflected, and keeps 11.29 eV (22.6% of its energy). Nothing else leaves within 456 fs. Once relaxed, atoms of the slab that have moved by over 1 Å: 2 Ge (the deepest began 3.9 Å beneath the host's top), of which 1 took a like atom's place. The furthest move is 4.62 Å. Bonds between its remaining atoms that are broken: 5 Ge–Ge and 2 Ge–Si. New ones: 7 Ge–Ge and 5 Ge–Si (2.40 to 2.83 Å).", "the_trajectory_in_r²SCAN": {"fs": 456, "steps": 242, "the_projectile's_greatest_depth_Å": 1.52, "its_closest_approaches_Å": {"Cl": 1.85, "Ge": 1.45, "Si": 2.21}, "falls_to_a_lower_electronic_state": ["0.08 eV at 105 fs"], "what_came_clear": [{"what": "Ar", "through": "the top", "clear_after_fs": 190, "kinetic_energy_far_away_eV": 11.29, "degrees_from_the_normal": 10, "turned_by_degrees": 116, "cost_of_the_rest_of_its_way_when_taken_out_eV": 0.02}], "greatest_kinetic_energy_of_one_of_the_slab's_atoms_eV": {"Si": {"in_the_trajectory": 0.53, "from_a_head-on_collision_of_two_free_atoms": 48.48}, "Ge": {"in_the_trajectory": 17.95, "from_a_head-on_collision_of_two_free_atoms": 45.79}, "Cl": {"in_the_trajectory": 6.77, "from_a_head-on_collision_of_two_free_atoms": 49.82}}, "where_the_energy_is_at_the_end_eV": {"the_motion_of_all_that_left": 11.29, "the_motion_of_all_that_stayed": 7.58, "potential_energy": 17.11, "taken_up_by_friction": 14.3, "lost_in_changes_of_electronic_state": 0.14, "lost_by_the_total's_error": -0.42}, "some_steps": {"columns": ["fs", "the projectile's depth, Å", "its kinetic energy, eV", "its nearest atom, Å", "the slab's kinetic energy, eV", "the potential energy, eV"], "rows": [[0.8, -5.01, 50.03, "Cl 3.70", 0.0, -0.03], [5.0, -4.64, 50.03, "Cl 3.23", 0.0, 0.0], [9.2, -4.26, 49.87, "Cl 2.84", 0.0, 0.17], [13.4, -3.89, 49.42, "Cl 2.57", 0.01, 0.64], [17.6, -3.53, 48.86, "Cl 2.46", 0.04, 1.18], [21.8, -3.18, 48.79, "Cl 2.53", 0.11, 1.19], [26.1, -2.83, 49.11, "Cl 2.74", 0.17, 0.83], [30.3, -2.49, 48.76, "Cl 2.63", 0.18, 1.17], [57.8, -0.28, 40.23, "Ge 2.64", 7.5, 2.46], [87.7, 1.5, 16.98, "Ge 1.50", 6.51, 26.65], [89.2, 1.52, 10.99, "Ge 1.45", 8.93, 30.35], [136.2, -1.38, 10.4, "Cl 2.82", 22.52, 16.44], [190.1, -5.2, 11.31, "Cl 4.14", 11.23, 24.06], [231.4, null, null, null, 10.26, 22.69], [441.4, null, null, null, 8.24, 16.93]]}}, "the_hardest_collision": {"about": "The step with the greatest force on the projectile, before anything had left. Its potential energy counts from the slab at rest and the projectile far away, and is a single point in each method on r²SCAN's structures. ", "fs": 89.2, "depth_Å": 1.52, "nearest_atom": "Ge", "distance_Å": 1.45, "r²SCAN_force_eV_per_Å": 70.0, "the_projectile's_kinetic_energy_eV": 10.99, "potential_energy_eV": {"r²SCAN": 30.36, "r²SCAN+rVV10": 30.07, "PBEsol": 28.55, "RPBE": 30.95}, "the_methods'_spread": "2.40 eV, which is 5% of the impact's energy", "potential_energy_in_tests_eV": {"r²SCAN with more k-points": 30.54}}, "afterwards": {"about": "The slab was relaxed in r²SCAN to forces of 0.03 eV/Å, which can leave a few tenths of an eV of strain. The lasting energy is that of this slab, and of each atom or group that was taken out, relaxed and at rest, over the untouched slab's and the free projectile's. The other methods' are single points on r²SCAN's structures. One k-point couples the damage to its periodic images, so each method's value includes +0.27 eV, by which a shifted 2×2 mesh changes r²SCAN's on the same structures. Each atom's places are those of its periodic image that began nearest the first contact, which needn't be the one that was pushed.", "lasting_energy_eV (negative is downhill)": {"r²SCAN": 7.48, "r²SCAN+rVV10": 7.43, "PBEsol": 6.36, "RPBE": 6.51}, "methods_on_its_sign": "they agree", "starting_places_with_no_like_atom_within_1_Å": "1 Ge", "the_furthest_moves_of_over_1_Å": ["Ge from -2.39 -2.90 -3.93 to 0.32 -0.18 -6.50", "Ge from -3.82 -4.33 -2.55 to -2.71 -3.23 -3.76"]}, "starting_structure": {"about": "36 atoms at and beneath the first contact, relaxed in r²SCAN. All places are in Cartesian Å, with x and y from the aim, and z from the host's top. The line of flight crosses x = y = 0 at z = 4.03.", "cell": [[11.067, 11.067, 0.0], [-11.067, 11.067, 0.0], [0.0, 0.0, 25.2]], "r²SCAN_gap_on_these_k-points_eV": 1.31, "atoms": ["Cl 1.72 4.09 2.04", "Cl -3.80 -1.42 2.00", "Cl -3.83 3.93 2.00", "Cl 1.71 -1.51 1.97", "Cl -1.05 1.18 1.90", "Cl -0.99 -4.20 1.90", "Cl 4.50 1.31 1.85", "Si 4.00 -3.79 0.00", "Ge 1.21 4.57 -0.01", "Si -1.53 1.69 -0.02", "Si -0.51 -4.72 -0.02", "Si -0.51 6.34 -0.02", "Ge -3.28 3.43 -0.04", "Ge -4.30 -0.94 -0.06", "Ge 2.27 -2.04 -0.06", "Si 5.00 0.79 -0.07", "Ge 0.28 2.66 -1.21", "Ge -2.33 5.34 -1.21", "Si 3.22 -0.19 -1.25", "Ge 3.10 5.47 -1.28", "Si -2.45 -0.05 -1.30", "Si 0.42 -2.97 -1.30", "Si -5.11 2.54 -1.32", "Si -1.01 -1.51 -2.51", "Ge 1.79 1.24 -2.53", "Si -3.78 1.24 -2.77", "Si 1.73 -4.28 -2.77", "Ge -1.01 4.02 -2.78", "Ge 4.51 -1.50 -2.78", "Si 3.17 2.65 -3.93", "Ge -2.39 -2.90 -3.93", "Ge 0.36 -0.15 -3.99", "Ge 3.11 -2.92 -4.16", "Ge -2.43 2.63 -4.16", "Si -1.00 1.23 -5.43", "Si 1.71 -1.52 -5.46"]}, "run_times": ["r²SCAN relaxation in VASP (160 atoms): 1,441 s on 32 vCPUs (AMD EPYC).", "single points of a free atom or molecule in VASP, in several spin states (r²SCAN) (1 atoms): 32 s on 16 vCPUs (AMD EPYC).", "a leg of a r²SCAN trajectory in VASP, 11 runs (161 atoms): 4,194 to 8,728 s each on 32 vCPUs (AMD EPYC, Intel Xeon).", "r²SCAN relaxation in VASP, after an impact (160 atoms): 10,760 s on 32 vCPUs (AMD EPYC).", "single points in VASP (r²SCAN, r²SCAN+rVV10, PBEsol, RPBE), 3 runs (160 to 161 atoms): 435 to 833 s each on 32 vCPUs (AMD EPYC, Intel Xeon).", "single points of a free atom or molecule in VASP, in several spin states (r²SCAN, r²SCAN+rVV10, PBEsol, RPBE) (1 atoms): 54 s on 16 vCPUs (AMD EPYC).", "single point in VASP (r²SCAN), 3 runs (160 to 161 atoms): 895 to 2,452 s each on 32 vCPUs (AMD EPYC, Intel Xeon).", "r²SCAN single point in VASP, with Bader's charges by critic2 (160 atoms): 455 s on 32 vCPUs (AMD EPYC)."]}